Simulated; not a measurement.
{"formula": "AgGaP2Se6", "space_group": "Pbca", "property": "band gap", "method": {"name": "HSE06, without phonons or spin–orbit coupling, but for the values that name the coupling", "program": "dft", "known_error": "In our tests on 80 compounds of Cu or Ag, HSE06 missed the measured gap by 0.35 eV on average, and was usually too narrow."}, "values": {"band_gap_eV": 2.49, "gap_type": "direct", "valence_top_at": "Γ", "conduction_bottom_at": "Γ", "least_direct_gap_eV": 2.49, "band_gap_with_spin_orbit_eV": 2.48}, "measured": ["Measured: band gap 2.6 eV (α, orthorhombic)."], "structure": {"cell": {"a": 7.482, "b": 12.144, "c": 22.594}, "sites": [["Ag", "8c", 0.1395, 0.0907, 0.0129], ["Ga", "8c", 0.23, 0.633, 0.8416], ["P", "8c", 0.0414, 0.6014, 0.3436], ["P", "8c", 0.2384, 0.133, 0.4123], ["Se", "8c", 0.0308, 0.2333, 0.6917], ["Se", "8c", 0.0386, 0.2352, 0.366], ["Se", "8c", 0.1272, 0.535, 0.9309], ["Se", "8c", 0.1579, 0.7009, 0.4937], ["Se", "8c", 0.1788, 0.0127, 0.1192], ["Se", "8c", 0.1851, 0.5086, 0.2729]], "relaxed_in": "r²SCAN+rVV10", "starting_structure": "a measured one from the Crystallography Open Database"}, "ground_state": {"method": "r²SCAN+rVV10", "program": "dft", "energy_above_hull_meV_per_atom": 0, "band_gap_eV": 1.89, "magnetic_order": "none"}, "notes_on_the_results": {"notes": ["The gap with spin–orbit coupling is HSE06's, less the 0.01 eV that the coupling takes from the gap in r²SCAN on this structure."]}, "run_times": {"this_property": ["HSE06 single point with band energies (80 atoms, 4 k-points, bands at 1 k-point): 2.5 min on 32 vCPUs (AMD EPYC).", "r²SCAN single point, 2 runs (80 atoms): 13 s (6 k-points) and 72 s (24 k-points) on 16 vCPUs.", "r²SCAN single point with band energies, 3 runs (80 atoms, 6 k-points): from 32 s (bands at 6 k-points) to 1.9 min (bands at 42 k-points) on 16 vCPUs (AMD EPYC), summing to 3.3 min.", "r²SCAN+SOC single point with band energies (80 atoms, 6 k-points, with a search for the band edges over many further k-points): 3.8 min on 16 vCPUs (AMD EPYC).", "Together these used 3.6 vCPU-hours.", "Of these, the runs added for a study of the band edges with spin–orbit coupling (methods run: r²SCAN, r²SCAN+SOC) used 2.3 vCPU-hours.", "A calculation may also rest on runs that weren't added for it."]}}